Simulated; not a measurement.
{"formula": "Pb2HgO2BrCl", "space_group": "Cm", "property": "relaxed structure and formation energy", "method": {"name": "r²SCAN", "program": "dft", "known_error": "On layered and molecular crystals in our tests, it missed measured formation enthalpies by 0.09 eV per atom on average, and without dispersion forces made volumes 4% too large. Its competing phases and elements may have used any of our builds. Put on one zero, their energies agreed within 0.13 meV per atom in nine of ten, but about one magnetic run in fifty ended in another state."}, "notes": ["A learned potential took the relaxation's first steps, and DFT finished it. No distortion of lower symmetry was looked for, except any that an order of spins or orbitals brings, so the crystal may be unstable against one.", "The values with spin–orbit coupling rest on a further run, with no atom moved. All the others leave it out. In our tests on four compounds of Pb, formation energies lay 0.12 eV per atom below measured enthalpies on average without the coupling, and 0.03 below with it.", "The hull is built from a list of measured and predicted phases of these elements, in the same method. Most of those were relaxed by a learned potential and then loosely by DFT, which in a few left the potential's cell as it was.", "Without spin–orbit coupling, which lowers free atoms of Tl, Pb, Bi and Po, the cohesive energy is too high.", "A label such as Pb1 counts that element's sites, in the structure's order.", "Our list of phases has no other structure of this formula, so none was compared.", "The gap in r²SCAN is typically 20 to 30% too narrow, by our tests.", "With spin–orbit coupling a gap in r²SCAN is usually too narrow, so it needn't be nearer the real one than the gap without."], "values": {"formation_energy_eV_per_atom": -1.101, "energy_above_hull_meV_per_atom": 2, "cohesive_energy_eV_per_atom": 3.16, "band_gap_eV": 2.63, "gap_is_direct": false, "least_direct_gap_eV": 2.93, "density_g_per_cm3": 7.83, "volume_Å3_per_atom": 23.08, "magnetic_order": "none", "formation_energy_with_spin_orbit_eV_per_atom": -1.017, "band_gap_with_spin_orbit_eV": 2.42, "least_direct_gap_with_spin_orbit_eV": 2.73, "dimensions_of_bonding": 2, "is_polar": true, "nearest_neighbours_Å": {"Hg–O": 2.04, "Pb–O": 2.35, "Hg–Cl": 3.08, "Hg–Br": 3.16}, "neighbours": {"Pb1": "3 O (1 at 2.35 and 2 at 2.42 Å) and 3 Br (2 at 3.32 and 1 at 3.47 Å)", "Pb2": "3 O (1 at 2.35 and 2 at 2.44 Å) and 2 Cl at 3.14 Å [1 more Cl at 3.65 Å]", "Hg": "2 O at 2.04 and 2.05 Å (179° apart), 2 Cl at 3.08 Å and 2 Br at 3.16 Å", "O1 and O2": "1 Hg at 2.04 to 2.05 Å and 3 Pb at 2.35 to 2.44 Å", "Br": "2 Hg at 3.16 Å and 5 Pb (2 at 3.32, 1 at 3.47 and 2 at 3.56 Å)", "Cl": "2 Hg at 3.08 Å and 2 Pb at 3.14 Å"}, "shortest_distances_of_other_pairs_Å": {"Pb–Hg": 3.57, "Pb–Pb": 3.8, "Hg–Hg": 3.96}, "lowest_mixture_of_other_formulas": [{"formula": "Pb2HgO2Br2", "space_group": "C2/m", "share_of_atoms": 0.5, "formation_energy_eV_per_atom": -1.04, "structure_is_from": "OQMD"}, {"formula": "Pb2HgO2Cl2", "space_group": "C2/m", "share_of_atoms": 0.5, "formation_energy_eV_per_atom": -1.164, "structure_is_from": "the Materials Project"}], "energy_above_that_mixture_meV_per_atom": 2}, "structure": {"cell": {"a": 11.898, "b": 3.964, "c": 8.2, "beta": 123.32}, "sites": [["Pb", "2a", 0, 0, 0], ["Pb", "2a", 0.3622, 0, 0.5315], ["Hg", "2a", 0.181, 0, 0.7627], ["O", "2a", 0.373, 0, 0.826], ["O", "2a", 0.9915, 0, 0.7067], ["Br", "2a", 0.7567, 0, 0.1095], ["Cl", "2a", 0.6302, 0, 0.4416]], "relaxed_in": "r²SCAN", "before_relaxation": {"source": "a calculated one from the Open Quantum Materials Database", "space_group": "Cm", "cell": {"a": 11.974, "b": 3.978, "c": 7.945, "beta": 122.51}, "sites": [["Pb", "2a", 0, 0, 0], ["Pb", "2a", 0.3661, 0, 0.514], ["Hg", "2a", 0.1814, 0, 0.7484], ["O", "2a", 0.3768, 0, 0.8222], ["O", "2a", 0.9895, 0, 0.6888], ["Br", "2a", 0.7545, 0, 0.0981], ["Cl", "2a", 0.6163, 0, 0.4195]]}}, "notes_on_the_results": {"notes": ["Through its 3 O and 3 Br, Pb1 shares a face with 1 Hg, edges with 4 Pb and 2 Hg, and corners with 4 Pb (Pb–Br–Pb 135°) and 2 Hg. Through its 3 O and 2 Cl, Pb2 shares a face with 1 Hg, edges with 4 Pb, and corners with 4 Hg. Through its 2 O, 2 Br and 2 Cl, Hg shares faces with 2 Pb, edges with 2 Pb and 2 Hg, and corners with 6 Pb.", "The strongest bonds, judged by their lengths, form layers, and the shortest contact between those is Pb–Br at 3.56 Å.", "The formation energy is relative to fcc Pb, solid Hg, O₂ molecules, solid Br₂ and Cl₂ molecules.", "No moments survive from a start with parallel spins.", "The band gap is indirect, from the zone-boundary point k = (1, 0, 0) to a point near k = (0, 0.33, 0). The least direct gap lies at the zone-boundary point k = (1, 0, −0.5). Here k is in the reciprocal axes of the conventional cell."]}, "run_times": {"relaxation_and_ground_state": ["The learned potential PET-MAD, first guess at the structure, which DFT may not use (7 atoms): 10 s on 4 vCPUs (Intel Xeon).", "r²SCAN single point, 2 runs (7 atoms): 7 s (45 k-points) and 23 s (60 k-points, spin-polarised) on 4 vCPUs (Intel Xeon).", "r²SCAN relaxation (7 atoms, 60 k-points, 7 steps): 26 s on 4 vCPUs (Intel Xeon).", "r²SCAN relaxation (7 atoms, 240 k-points, 2 steps): 15 s on 16 vCPUs (Intel Xeon).", "r²SCAN single point with band energies, 2 runs (7 atoms, 60 k-points): 14 s (bands at 52 k-points) and 23 s (bands at 115 k-points) on 4 vCPUs (Intel Xeon).", "r²SCAN+SOC single point with band energies (7 atoms, 45 k-points, bands at 12 k-points): 19 s on 4 vCPUs (Intel Xeon).", "r²SCAN+SOC single point with band energies (7 atoms, 45 k-points, with a search for the band edges over many further k-points): 29 s on 16 vCPUs (Intel Xeon).", "Together these used 20 vCPU-minutes."]}}